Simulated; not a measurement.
{"formula": "KNa2LaBr6", "space_group": "R3", "property": "relaxed structure and formation energy", "method": {"name": "r²SCAN+rVV10", "program": "dft"}, "notes": ["A learned potential took the relaxation's first steps, and DFT finished it. No distortion of lower symmetry was looked for, except any that an order of spins or orbitals brings, so the crystal may be unstable against one.", "The hull is built from a list of measured and predicted phases of these elements, in the same method. Most of those were relaxed by a learned potential and then loosely by DFT, which in a few left the potential's cell as it was.", "A label such as Na1 counts that element's sites, in the structure's order.", "The formation energy is relative to bcc K, bcc Na, double hcp La and solid Br₂.", "Our list of phases has no other structure of this formula, so none was compared.", "The gap of a halide in r²SCAN+rVV10 is typically 25 to 35% too narrow, by our tests."], "structure": {"cell": {"a": 7.557, "c": 20.324}, "sites": [["K", "3a", 0, 0, 0], ["Na", "3a", 0, 0, 0.2009], ["Na", "3a", 0, 0, 0.7108], ["La", "3a", 0, 0, 0.5153], ["Br", "9b", -0.0037, 0.3165, 0.1134], ["Br", "9b", 0.0674, 0.7177, 0.2776]], "relaxed_in": "r²SCAN+rVV10", "before_relaxation": {"source": "a calculated one from the Alexandria database", "space_group": "R3", "cell": {"a": 7.712, "c": 20.977}, "sites": [["K", "3a", 0, 0, 0], ["Na", "3a", 0, 0, 0.1992], ["Na", "3a", 0, 0, 0.7098], ["La", "3a", 0, 0, 0.5136], ["Br", "9b", 0.0048, 0.3242, 0.1119], ["Br", "9b", 0.0673, 0.7111, 0.2732]]}}, "values": {"formation_energy_eV_per_atom": -1.993, "energy_above_hull_meV_per_atom": 58, "cohesive_energy_eV_per_atom": 3.62, "band_gap_eV": 4.46, "gap_is_direct": true, "least_direct_gap_eV": 4.46, "density_g_per_cm3": 3.49, "volume_Å3_per_atom": 33.5, "magnetic_order": "none", "dimensions_of_bonding": 3, "is_polar": true, "nearest_neighbours_Å": {"Na–Br": 2.89, "La–Br": 2.95, "K–Br": 3.18}, "neighbours": {"K": "6 Br (3 at 3.18 and 3 at 3.33 Å) [KBr₆ octahedron, angles 77 to 108°]", "Na1": "6 Br (3 at 2.89 and 3 at 2.99 Å) [NaBr₆ octahedron, angles 84 to 95°]", "Na2": "6 Br (3 at 2.92 and 3 at 3.01 Å) [NaBr₆ octahedron, angles 80 to 99°]", "La": "6 Br (3 at 2.95 and 3 at 2.96 Å) [LaBr₆ octahedron, angles 81 to 99°]", "Br1": "2 Na at 2.92 and 2.99 Å, 1 La at 2.95 Å and 1 K at 3.33 Å", "Br2": "2 Na at 2.89 and 3.01 Å, 1 La at 2.96 Å and 1 K at 3.18 Å"}, "shortest_distances_of_other_pairs_Å": {"Na–La": 3.97}, "lowest_mixture_of_other_formulas": [{"formula": "NaBr", "space_group": "Fm-3m", "share_of_atoms": 0.4, "formation_energy_eV_per_atom": -1.8, "structure_is_from": "the Materials Project"}, {"formula": "K2LaBr5", "space_group": "Pnma", "share_of_atoms": 0.4, "formation_energy_eV_per_atom": -2.177, "structure_is_from": "the Materials Project"}, {"formula": "LaBr3", "space_group": "P6_3/m", "share_of_atoms": 0.2, "formation_energy_eV_per_atom": -2.301, "structure_is_from": "the Materials Project"}], "energy_above_that_mixture_meV_per_atom": 58}, "notes_on_the_results": {"notes": ["Through its 6 Br, Na1 shares edges with 3 La, and corners with 6 Na (Na–Br–Na 132 to 147°). Through its 6 Br, Na2 shares a face with 1 La, and corners with 6 Na (Na–Br–Na 132 to 147°) and 3 La. Through its 6 Br, La shares a face with 1 Na, edges with 3 Na, and corners with 3 Na. That count leaves out K.", "No moments survive from a start with parallel spins.", "The band gap is direct, at the zone-boundary point k = (0, 0.5, 1). The conduction bands are as low at the zone-boundary point k = (0.5, 0, 0.5), to within 0.01 eV. Here k is in the reciprocal axes of the conventional cell."], "on_the_method": {"known_error": "On compounds with a large volume per atom in our tests, it missed measured formation enthalpies by 0.06 eV per atom and volumes by 1.7% on average. Its competing phases and elements may have used any of our builds. Put on one zero, their energies agreed within 0.13 meV per atom in nine of ten, but about one magnetic run in fifty ended in another state."}}, "run_times": {"relaxation_and_ground_state": ["The learned potential PET-MAD, first guess at the structure, which DFT may not use (10 atoms): 13 s on 4 vCPUs (AMD EPYC).", "r²SCAN+rVV10 single point, 2 runs (10 atoms): 18 s (3×3×3 k-mesh, spin-polarised) and 18 s (5×5×5 k-mesh) on 4 vCPUs (Intel Xeon).", "r²SCAN+rVV10 relaxation (10 atoms, 3×3×3 k-mesh, 6 steps): 15 s on 4 vCPUs (Intel Xeon).", "r²SCAN+rVV10 single point with band energies (10 atoms, 3×3×3 k-mesh, bands at 52 k-points): 10 s on 16 vCPUs (Intel Xeon).", "r²SCAN+rVV10 single point with band energies (10 atoms, 3×3×3 k-mesh, bands at 38 k-points): 27 s on 4 vCPUs (Intel Xeon).", "Together these used 8.7 vCPU-minutes."]}}